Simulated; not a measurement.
{"title": "Selective deposition: the packing of a layer of SiMe₃(OMe) [methoxytrimethylsilane] on amorphous HfO₂ with 6.7 OH per nm²", "series": [{"series": "Selective deposition: a layer of SiMe₃(OMe) [methoxytrimethylsilane] on each surface", "what_changes": "the surface"}, {"series": "Selective deposition: a layer of each inhibitor on amorphous HfO₂ with 6.7 OH per nm²", "what_changes": "the inhibitor"}], "layer": "a layer of SiC₃H₉ from SiMe₃(OMe), held by Si–O bonds, in place of some of the face's H", "equation": "SiMe₃(OMe) + H* → SiC₃H₉* + CH₄O", "notation": "A star marks what is bound to the surface.", "method": {"slab": "The slab was cut from a glass that the learned potential PET-MAD-S 1.6 quenched from the melt, and that r²SCAN+rVV10 relaxed to zero stress. Its lower part is held, and carries three split water molecules. That potential placed the water, and annealed the slab, and r²SCAN+rVV10 then chose among several forms. For this record DFT relaxed all but the 49 held atoms of the slab's 105 (Hf₂₈H₁₄O₆₃), in a periodic cell of 11.05 by 10.82 Å at 92° (1.19 nm²) that is 30 Å high.", "dft": "Plane-wave PAW DFT, with a cutoff of 540 eV (around which the plane waves fade out), the Γ point alone, Gaussian smearing of 0.01 eV and a dipole correction. Each gas is one molecule in a box, at the same cutoff. Structures were converged on r²SCAN+rVV10's own forces, nearly always to 0.04 eV/Å, and to 0.1 unless a doubt says otherwise, by our optimiser, in which a learned potential only chooses the next point. Each energy is then a single point with a search for lower electronic states, magnetic ones included. The values in HSE06-D3(BJ), optB88-vdW, rev-vdW-DF2 and ωB97M-V are such single points on r²SCAN+rVV10's structures, and not those methods' own minima or saddles.", "form": "Its form is the product of a first reaction on the clean face: exchange of its OMe with the face's O–H. Our rule on r²SCAN+rVV10's rates picked it as the likeliest to last, of the forms that were calculated.", "search": "Molecules were added one at a time, from 333 starts in all, which the potential PET-MAD (PET-MAD-S 1.6, learned from r²SCAN without spin), with D3(BJ) added, relaxed and ranked. In that search each took the lowest site that was left, and the earlier ones kept theirs, though DFT may have preferred other sites at each coverage. The best were also annealed from 450 K with a second learned potential. At each listed coverage DFT took a few steps from the best few of each search, and relaxed the lowest. A lower packing may exist.", "lower_forms": "In r²SCAN+rVV10, a start from the packing of an inhibitor with other tails found the cell with 3 molecules 0.03 eV lower and the cell with 4 molecules 0.24 eV lower. DFT relaxed each such form, in which molecules or protons have moved, and perhaps some of the face's own atoms and bonds. The energies below are the lowest forms', but the structures, their other properties and the run times are the first search's. The energy of taking one molecule from the full layer, or of filling its hole, doesn't use that other inhibitor's packing."}, "known_errors": ["This method's transition states missed our check against measurements: r²SCAN+rVV10 put 18 of 19, mostly of small molecules on silicon and metals, lower against the gas than experiments do, and was off by 0.38 eV on average (76% of their mean size, or 3.7 decades in a rate at 250 °C), and rev-vdW-DF2 by 0.30 eV (59%). A second check judged r²SCAN+rVV10's mean errors by pass marks that we fixed beforehand. Its measurements are mostly of small molecules, and its desorptions mostly of weakly bound ones, near 200 K. The 55 free-energy barriers to desorption from metals were 22% off, mostly too high, which passes, but is no better than guessing one value for all (rev-vdW-DF2 was 30% off, mostly too low, and misses). Without Au and Ag r²SCAN+rVV10's error is 32%, which would miss. The 31 on bare oxides and graphite were 18% off, which passes (rev-vdW-DF2 was 29% off, and misses). The 20 prefactors of desorption were 1.5 decades off, mostly too high, which only just passes, but is no better than guessing one value for all. The 16 free-energy barriers to a first reaction on metals were 26% off, mostly too low, which misses (rev-vdW-DF2 was 26% off, mostly too low, and misses). The 14 free-energy barriers to a layer's decomposition on metals were 51% off, mostly too high, which misses, and is no better than guessing one value for all (rev-vdW-DF2 was 50% off, and misses). The worst was four times too high, in a perfect layer that left its fragments no free site, and 3 more layers gave no value. The 10 chances that a precursor reacts at a collision were 4.2 decades off, too high in 8, which misses, and is no better than guessing one value for all (rev-vdW-DF2 was 4.0 decades off, too high in 8, and misses). About half of those references are our estimates from the dose that saturates a face, whereas the calculation is for its best site. The 12 chances that H₂ or CH₄ reacts at a collision with a metal were 1.6 decades off, too high in 12, which passes (rev-vdW-DF2 was 1.0 decades off, too high in 10, and passes). The 43 full layers' densities were 27% off, which misses. On metals the outcome was right for 42 of 43 molecules that react on heating, and 18 of 27 that leave whole, which misses. Another 5 of its slowest cases hadn't ended. No rate was checked for a precursor of Mo, Ru or Hf, on a native oxide, or for any precursor on a layer.", "Of 30 random early layers that were searched again, twice as hard and from another seed, 28 (nine on conductors) were compared in r²SCAN+rVV10, as the other two had since been given another form. The full layer's count changed in 10 (36%), by one molecule in seven and by two in three, so its density is rough. At the same coverage the mean energy of adding moved by 0.05 eV on average (4% of its mean size), either way. The first molecule's moved by over 0.1 eV in five, and by 0.69 eV (32%) at most.", "This is one patch of 1.2 nm² of one glass, whose sites differ from each other and from other patches'.", "Every molecule takes one form, that of the first on the clean face, and counts only if it lies about as close to the face as that. Later reactions, such as further bonds to the face or cross-links, are left out, as are the barriers to adding each molecule. The cell holds a whole number of molecules, so the density comes in steps of 0.84 per nm². A real layer has disorder and gaps that so small a cell can't show.", "Energies are electronic ones, extrapolated to no smearing, with no zero-point, thermal or entropy terms and no spin–orbit coupling. They hold for this slab and coverage, and the slab's size wasn't varied for this case.", "These are calculated steps on ideal slabs, and no forecast of whether or where a film grows, even where the methods agree. A rule that we built on such steps called 22 of 50 published cases of selective deposition rightly (44%), where always saying “no selectivity” gets 25."], "coverages": {"about": "An energy of adding is the equation's, for each molecule that was added since the row before, and is negative where that is favourable. Heights are those of each molecule's top atom above the clean face's four highest heavy atoms. The hidden share and the widest opening (a circle's diameter) are of the molecules' van der Waals spheres, seen from straight above. The spacing is the mean distance to the nearest molecule's foot. Charges are Bader's, for each molecule's largest fragment. All but the energies are r²SCAN+rVV10's.", "in_order": [{"molecules": 0, "per_nm2": 0.0, "protons_on_the_face": {"O–H": 8}, "dipole_e_Å": 0.45, "levels_from_the_vacuum_eV": {"highest_filled": -5.68, "lowest_empty": -1.4}}, {"molecules": 1, "per_nm2": 0.8, "energy_of_adding_eV": {"r²SCAN+rVV10": -0.45, "rev-vdW-DF2": -0.37, "optB88-vdW": -0.48, "HSE06-D3(BJ)": -0.57, "ωB97M-V": -0.49}, "bonds_to_the_face": {"Si–O": {"for_each_molecule": 1.0, "mean_Å": 1.63}}, "heights_Å": [3.9], "spacing_Å": 10.8, "hidden_share": 0.25, "widest_opening_Å": 9.1, "charge_e": 0.83, "protons_on_the_face": {"O–H": 7}, "dipole_e_Å": 0.43, "levels_from_the_vacuum_eV": {"highest_filled": -5.71, "lowest_empty": -1.42}}, {"molecules": 2, "per_nm2": 1.7, "bonds_to_the_face": {"Si–O": {"for_each_molecule": 1.0, "mean_Å": 1.65}}, "heights_Å": [3.0, 3.9], "spacing_Å": 5.3, "hidden_share": 0.5, "widest_opening_Å": 4.4, "charge_e": 0.84, "protons_on_the_face": {"O–H": 6}, "dipole_e_Å": 0.5, "levels_from_the_vacuum_eV": {"highest_filled": -5.63, "lowest_empty": -1.33}}, {"molecules": 3, "is": "the full layer", "bonds_to_the_face": {"Si–O": {"for_each_molecule": 1.0, "mean_Å": 1.66}}, "heights_Å": [2.7, 3.0, 4.7], "spacing_Å": 4.7, "hidden_share": 0.76, "widest_opening_Å": 3.6, "charge_e": 0.84, "protons_on_the_face": {"O–H": 5}, "dipole_e_Å": 0.6, "levels_from_the_vacuum_eV": {"highest_filled": -5.55, "lowest_empty": -1.17}}, {"molecules": 4, "per_nm2": 3.3, "is": "one more than the full layer", "bonds_to_the_face": {"Si–O": {"for_each_molecule": 1.0, "mean_Å": 1.67}}, "heights_Å": [3.0, 3.3, 3.6, 3.8], "spacing_Å": 4.7, "hidden_share": 0.94, "widest_opening_Å": 0.9, "charge_e": 0.84, "protons_on_the_face": {"O–H": 4}, "dipole_e_Å": 0.53, "levels_from_the_vacuum_eV": {"highest_filled": -5.67, "lowest_empty": -1.27}}]}, "full_layer": {"criterion": "By our own criterion the layer is full once further molecules would each gain over 0.5 eV less than the first, on average. That is the least limit that we use.", "count_by_each_method_among_the_listed_coverages": {"r²SCAN+rVV10": 4, "rev-vdW-DF2": 4, "optB88-vdW": 4, "HSE06-D3(BJ)": 4, "ωB97M-V": 4}}, "values": [{"quantity": "the energy of adding the first molecule", "eV": {"r²SCAN+rVV10": -0.45, "rev-vdW-DF2": -0.37, "optB88-vdW": -0.48, "HSE06-D3(BJ)": -0.57, "ωB97M-V": -0.49}, "agreement": "The slab's 5 methods with dispersion agree on the sign, and span 0.20 eV, or 44% of r²SCAN+rVV10's value."}, {"quantity": "the mean energy of adding a molecule, up to the full layer", "eV": {"r²SCAN+rVV10": -0.38, "rev-vdW-DF2": -0.3, "optB88-vdW": -0.45, "HSE06-D3(BJ)": -0.56, "ωB97M-V": -0.44}, "agreement": "The slab's 5 methods with dispersion agree on the sign, and span 0.26 eV, or 68% of r²SCAN+rVV10's value."}], "structure": {"about": "The full layer as r²SCAN+rVV10 relaxed it, in Å, without the hydrogens on carbon. The vacuum lies along +z.", "cell_in_the_plane": [[11.05, 0.0], [-0.3, 10.82]], "molecules": ["Si 1.55 3.08 18.46; C 2.43 1.84 19.55; C 1.19 4.65 19.39; C -0.05 2.32 17.86", "Si 6.75 10.72 18.43; C 6.90 12.34 19.38; C 5.37 9.73 19.16; C 8.40 9.86 18.50", "Si 5.16 5.84 20.25; C 6.89 6.52 20.44; C 3.90 7.04 20.93; C 5.02 4.27 21.26"], "atoms_of_the_face_that_they_are_bonded_to": "O 6.37 11.07 16.85; O 2.53 3.44 17.17; O 4.88 5.53 18.67"}, "run_times": ["search for a layer's packing with the learned potential PET-MAD and D3(BJ), 5 runs (118 to 170 atoms): 295 to 662 s each on 32 vCPUs (AMD EPYC, Intel Xeon).", "r²SCAN+rVV10 relaxation, with the learned potential PET-MAD choosing the steps, 3 runs (105 to 129 atoms): 19 to 142 s each on 16 vCPUs (AMD EPYC).", "r²SCAN+rVV10 single point, with a search for lower electronic states, 8 runs (105 to 165 atoms): 115 to 358 s each on 16 vCPUs (AMD EPYC, Intel Xeon).", "anneals by molecular dynamics, and relaxations with a learned potential, and not DFT, 5 runs (117 to 165 atoms): 46 to 130 s each on one shared H100.", "r²SCAN+rVV10 start of a relaxation, with the learned potential PET-MAD choosing the steps, 25 runs (117 to 165 atoms): 59 to 182 s each on 16 vCPUs (AMD EPYC, Intel Xeon).", "r²SCAN+rVV10 relaxation of a molecule in the DFT code, with the learned potential PET-MAD choosing the steps, 2 runs (6 to 18 atoms): 33 to 52 s each on 8 vCPUs (AMD EPYC, Intel Xeon).", "r²SCAN+rVV10 single point of a molecule in the DFT code, with a search for lower electronic states, 2 runs (6 to 18 atoms): 48 to 51 s each on 8 vCPUs (AMD EPYC, Intel Xeon).", "search for a layer's weakest molecule with the learned potential PET-MAD and D3(BJ) (144 atoms): 56 s on 16 vCPUs (AMD EPYC).", "rev-vdW-DF2 single point, with a search for lower electronic states, 6 runs (105 to 153 atoms): 43 to 135 s each on 16 vCPUs (AMD EPYC, Intel Xeon).", "optB88-vdW single point, with a search for lower electronic states, 6 runs (105 to 153 atoms): 46 to 100 s each on 16 vCPUs (AMD EPYC).", "HSE06-D3(BJ) single point, with a search for lower electronic states, 6 runs (105 to 153 atoms): 18 to 22 s each on one H200.", "ωB97M-V single point, with a search for lower electronic states, 6 runs (105 to 153 atoms): 37 to 52 s each on one H200.", "rev-vdW-DF2 single point of a molecule in the DFT code, with a search for lower electronic states, 2 runs (6 to 18 atoms): 60 to 105 s each on 8 vCPUs (Intel Xeon).", "optB88-vdW single point of a molecule in the DFT code, with a search for lower electronic states, 2 runs (6 to 18 atoms): 32 to 100 s each on 8 vCPUs (Intel Xeon).", "HSE06-D3(BJ) single point of a molecule in the DFT code, with a search for lower electronic states, 2 runs (6 to 18 atoms): 38 to 96 s each on 8 vCPUs (Intel Xeon).", "ωB97M-V single point of a molecule in the DFT code, with a search for lower electronic states, 2 runs (6 to 18 atoms): 154 to 226 s each on 8 vCPUs (Intel Xeon)."]}